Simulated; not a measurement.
{"formula": "BaIr", "space_group": "P6_3/mmc", "property": "Bader charges", "method": {"name": "r²SCAN, with Bader's analysis of the density", "program": "our DFT code", "known_error": "In our tests on over 100 crystals, our DFT code's and VASP's mean charges of an element differed by 0.01 e in the median, and by about 0.3 e at most, in perchlorates, where our DFT code's match a calculation with all the electrons."}, "notes": ["A Bader charge is not an oxidation state: in a salt it's usually smaller, and in an alloy it also counts how the atoms share the space.", "Our own script averages the atoms' charges, and gives any maximum of the density on a bond between two like atoms of a non-metal or metalloid to those atoms.", "Electrons between the atoms, as in an electride, count as an atom's unless the density has a maximum there.", "The values leave out spin–orbit coupling."], "values": {"mean_charges_e": {"Ba": 1.19, "Ir": -1.19}, "mean_basin_volumes_Å3": {"Ba": 28.7, "Ir": 31.9}}, "structure": {"cell": {"a": 5.371, "c": 4.854}, "sites": [["Ba", "2c", "1/3", "2/3", 0.25], ["Ir", "2a", 0, 0, 0]], "relaxed_in": "r²SCAN", "starting_structure": "a calculated one from the Alexandria database"}, "ground_state": {"method": "r²SCAN", "program": "our DFT code", "energy_above_hull_meV_per_atom": 7, "magnetic_order": "none"}, "run_times": {"this_property": ["Our DFT code, r²SCAN single point with Bader charges (4 atoms, 2,058 k-points): 20 s on 4 vCPUs (AMD EPYC)."]}}